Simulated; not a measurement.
{"subject": "A step of wet etching: the Si–N bond of Si(NH₂)₃–NHBH₂, attacked in water by H₃PO₄, with 3 further water molecules", "context": "The cluster is a free molecule that stands for one site of SiBN, with no lattice to hold it. The etchant is met in hot phosphoric acid. Clusters and etchants are crossed systematically, so this needn't be a workable etch, and one step's rate isn't a film's etch rate.", "cluster_smiles": "B[NH:2][Si:1](N)(N)N", "etchant_smiles": "[OH:3]P(O)(O)=O", "numbered_atoms": "1 is the centre, 2 leaves it, and 3 or an atom like it attacks. Protons on N, O, S and halogens are free to move, so the names are of the starting forms.", "total_charge": 0, "method": {"search": "A learned potential (OrbMol-v2), with a correction for the solvent that we fitted to DFT, searched at random for the complexes, intermediates and saddles, with protons passing directly or by way of the other molecules. It kept only paths on which the named etchant breaks the named bond, though a water may bind the centre too, and which leave the cluster's other bonds whole. So an attack by another of the molecules, on another bond or on a capping group may be faster. Most of that search ran on a quicker network that we taught to copy the potential, which then refined the lowest. All structures are closed shells, so no path by way of radicals, or of the solid's own electrons and holes, was searched.", "structures_and_vibrations": "B3LYP-D4 in PySCF, in a C-PCM continuum of water with SMD's radii (but at least 2 Å for metals), then converged the lowest candidates, followed each saddle downhill to both its ends by relaxations in short steps, and gave the vibrations, by differences of its forces. Its basis is def2-SVP on H to F, and def2-TZVP on heavier atoms without the main groups' f functions, with diffuse functions on N, chalcogens and halogens. Every structure, vibration and energy here is from DFT or beyond. ", "energies": "Final energies are single points by PySCF, in the def2-TZVPD basis with density fitting, in SMD's continuum of water at 25 °C, with SMD18's radii for Br and I and at least 2 Å for each metal. Elements past Kr have def2's scalar-relativistic core potentials, and there is no other relativity, no spin–orbit coupling and no counterpoise correction. The second continuum is C-PCM, with 1.2 times the van der Waals radii (1.32 Å for H, and at least 2.4 Å for metals) and no surface tensions. The values in a vacuum are on the same structures. There most ions with two or more negative charges don't bind their last electrons, which only the basis holds in. CCSD(T) is a composite estimate of its basis limit in a vacuum, with ωB97M-V's solvation energy added: Hartree–Fock in quadruple zeta, MP2's correlation extrapolated from triple and quadruple zeta (both by PySCF), and Psi4's DLPNO-CCSD(T) less its local MP2 in triple zeta, with its normal cut-offs, but for a tight one on pairs and looser ones on triples. The bases are jun-cc-pV(n+d)Z for H, B to F and Al to Cl, cc-pwCVnZ for the d block, and aug-cc-pwCVnZ less its highest diffuse shell for the heavier p block, with core potentials from Cu on. The d block's outer cores and the heavier p block's d shells are correlated, and other cores are frozen. On 14 small reactions of ours, the local approximation was 0.014 eV (0.6% of their mean size) from canonical CCSD(T) on average, and at most 0.04 eV (3%), and bound every complex a little too weakly.", "charges_and_bond_orders": "Charges, Wiberg's bond orders (both in intrinsic atomic orbitals) and frontier levels are ωB97M-V's in SMD. Atoms are numbered by their lines in that point's own structure, and angles are in degrees.", "free_energies": "A free energy adds to each method's energy the zero-point and thermal terms of a rigid rotor and harmonic oscillator, with Grimme's free-rotor entropy for soft modes, at 1 mol/L. Each state is the lowest arrangement that was found for it, with no symmetry number or entropy of conformers, so values are for one bond. Changes of conformer and of hydrogen bonds, the moves of protons away from an intermediate's centre or within the reactants' and products' complexes, and a metal's uptake of water are all taken to be fast.", "barriers_and_rates": "The barrier is the largest rise in free energy along the path, from the separate reactants, their complex, or any intermediate that is reached before that rise's top. B3LYP-D4, with estimated thermal terms, judges which minima off the path are so reached. But where such a minimum seemed deep enough to raise the barrier, and its way in lay within about 30 kJ/mol of that top, ωB97M-V at 25 °C settles it for all methods. Every method's barrier is along the path that is lowest by ωB97M-V, which needn't be its own lowest. Rates are Eyring's, with no tunnelling or recrossing. The continuum is that of pure water at 25 °C at every temperature, which is a rough stand-in for a hot or concentrated bath, and its own entropy is counted in the energy. Bringing molecules together costs a gas's entropy here, so a barrier from the separate reactants probably grows too fast with temperature, by roughly 15 kJ/mol in 100 K, and these rates give no reliable activation energy."}, "known_errors": "These calculations missed their check against measurements, in every method. On 31 measured rates of molecules in water, ωB97M-V's barriers are 13 kJ/mol (17%) off on average, which is over a hundredfold in rate. It orders 49 of 53 clearly different pairs of molecules' rates rightly, but its differences are about as far off as the measured ones are large. Against 19 etch rates of Si, Ge and their compounds, each taken as one site's barrier, it's 27 kJ/mol (30%) off, and orders only 16 of 21 clear pairs rightly, so it doesn't predict selectivities. Its 22 activation energies are 30 kJ/mol (51%) too low on average. No molecule tested an oxidation, fluoride's attack on Si, or any bond of Si or Ge but Si–O, and nothing tested HfO₂, ZrO₂, a low-k film or any III–V compound but AlN. For Si–N bonds, ωB97M-V's barriers are 38 kJ/mol (40%) too low on average against six etch rates of silicon nitride, and they wrongly make it faster than silica in dilute HF. In our own tests, three new searches in place of the one, with an earlier and less thorough way of following them up, moved 102 barriers by 4 kJ/mol (6%) on average, 13 of them by over 10, and by at most 26. Converging and vibrating the structures again in a triple-zeta basis on every atom moved 21 smaller cases' barriers by 1.2 kJ/mol (1.4%) on average, and by at most 4. The forces leave out the grid's response. Adding it, on a finer grid, moved 34 structures' free energies by 0.3 kJ/mol on average (0.4% of a typical barrier), and by at most 3.", "separate_reactants": {"about": "The zero of every level is the cluster alone at 1 mol/L, and the etchant together with its waters at 1 mol/L, each in the continuum.", "cluster": {"centre": "Si3", "centre's_charge": 1.75, "centre's_neighbours": [{"atoms": "Si3–N2", "group": "NH(B), which leaves", "length_ang": 1.76, "bond_order": 0.67, "charge": -0.95, "hydrogen_bonds_accepted": 0}, {"atoms": "Si3–N4", "group": "NH₂", "length_ang": 1.72, "bond_order": 0.81, "charge": -1.06, "hydrogen_bonds_accepted": 0, "angle_from_the_leaving_atom": 102}, {"atoms": "Si3–N5", "group": "NH₂", "length_ang": 1.714, "bond_order": 0.81, "charge": -1.05, "hydrogen_bonds_accepted": 0, "angle_from_the_leaving_atom": 105}, {"atoms": "Si3–N6", "group": "NH₂", "length_ang": 1.712, "bond_order": 0.83, "charge": -1.05, "hydrogen_bonds_accepted": 0, "angle_from_the_leaving_atom": 119}], "highest_filled_eV": -9.312, "lowest_empty_eV": 0.822}, "etchant_with_its_waters": {"molecules": "H₃PO₄ + 3 H₂O", "highest_filled_eV": -11.023, "imaginary_modes_counted_as_real_per_cm": ["14i"]}}, "mechanism": "associative: the centre takes a new group, and the bond breaks afterwards", "lowest_path_found": [{"point": "the reactants' complex", "molecules": "BSiH₁₀N₄⁺ + H₂PO₄⁻ + 3 H₂O", "free_energy_at_25_C_kJ_per_mol": {"ωB97M-V": -8.0, "PBE0-D3(BJ)": -20.4, "r²SCAN-D4": -18.3, "LC-ωPBE-D3(BJ)": -14.9, "ωB97M-V in C-PCM": 0.7}, "energy_without_thermal_terms_by_ωB97M-V_kJ_per_mol": -77.1, "centre": "Si3", "centre's_charge": 1.8, "centre's_neighbours": [{"atoms": "Si3–N2", "group": "NH(B), which leaves", "length_ang": 1.728, "bond_order": 0.74, "charge": -0.96, "hydrogen_bonds_accepted": 0}, {"atoms": "Si3–N4", "group": "NH₃", "length_ang": 1.82, "bond_order": 0.58, "charge": -0.81, "hydrogen_bonds_accepted": 0, "angle_from_the_leaving_atom": 104}, {"atoms": "Si3–N5", "group": "NH₂", "length_ang": 1.679, "bond_order": 0.92, "charge": -1.04, "hydrogen_bonds_accepted": 0, "angle_from_the_leaving_atom": 109}, {"atoms": "Si3–N6", "group": "NH₂", "length_ang": 1.719, "bond_order": 0.81, "charge": -1.0, "hydrogen_bonds_accepted": 1, "angle_from_the_leaving_atom": 120}]}, {"point": "saddle 1", "what": "Between the two ends of its descents, Si3–O11 forms and H25 moves from O9 to N5.", "unstable_mode_per_cm": "93i", "that_mode_mostly_changes": ["Si3–O11"], "free_energy_at_25_C_kJ_per_mol": {"ωB97M-V": 21.7, "PBE0-D3(BJ)": 13.6, "r²SCAN-D4": 14.6, "LC-ωPBE-D3(BJ)": 16.6, "ωB97M-V in C-PCM": 33.1}, "energy_without_thermal_terms_by_ωB97M-V_kJ_per_mol": -55.5, "centre": "Si3", "centre's_charge": 1.77, "centre's_neighbours": [{"atoms": "Si3–N2", "group": "NH(B), which leaves", "length_ang": 1.728, "bond_order": 0.75, "charge": -0.95, "hydrogen_bonds_accepted": 0}, {"atoms": "Si3–N4", "group": "NH₃", "length_ang": 1.865, "bond_order": 0.55, "charge": -0.78, "hydrogen_bonds_accepted": 0, "angle_from_the_leaving_atom": 102}, {"atoms": "Si3–N5", "group": "NH₂", "length_ang": 1.736, "bond_order": 0.76, "charge": -0.98, "hydrogen_bonds_accepted": 1, "angle_from_the_leaving_atom": 113}, {"atoms": "Si3–N6", "group": "NH₂", "length_ang": 1.709, "bond_order": 0.85, "charge": -1.0, "hydrogen_bonds_accepted": 1, "angle_from_the_leaving_atom": 124}, {"atoms": "Si3–O11", "group": "O(P)", "length_ang": 2.503, "bond_order": 0.15, "charge": -1.07, "hydrogen_bonds_accepted": 0, "angle_from_the_leaving_atom": 78}], "other_changing_bonds": [{"atoms": "N5–H25", "length_ang": 1.619, "bond_order": 0.18}, {"atoms": "O9–H25", "length_ang": 1.031, "bond_order": 0.65}]}, {"point": "intermediate 1", "what": "an adduct", "molecules": "BSiH₁₂PN₄O₄ + 3 H₂O", "free_energy_at_25_C_kJ_per_mol": {"ωB97M-V": -70.3, "PBE0-D3(BJ)": -78.2, "r²SCAN-D4": -80.2, "LC-ωPBE-D3(BJ)": -78.6, "ωB97M-V in C-PCM": -61.4}, "energy_without_thermal_terms_by_ωB97M-V_kJ_per_mol": -163.1, "centre": "Si3", "centre's_charge": 1.76, "centre's_neighbours": [{"atoms": "Si3–N2", "group": "NH(B), which leaves", "length_ang": 1.755, "bond_order": 0.69, "charge": -0.94, "hydrogen_bonds_accepted": 0}, {"atoms": "Si3–N4", "group": "NH₂", "length_ang": 1.727, "bond_order": 0.81, "charge": -1.0, "hydrogen_bonds_accepted": 1, "angle_from_the_leaving_atom": 124}, {"atoms": "Si3–N5", "group": "NH₃", "length_ang": 1.955, "bond_order": 0.46, "charge": -0.76, "hydrogen_bonds_accepted": 0, "angle_from_the_leaving_atom": 93}, {"atoms": "Si3–N6", "group": "NH₃", "length_ang": 1.958, "bond_order": 0.46, "charge": -0.77, "hydrogen_bonds_accepted": 0, "angle_from_the_leaving_atom": 91}, {"atoms": "Si3–O11", "group": "O(P)", "length_ang": 1.668, "bond_order": 0.66, "charge": -0.98, "hydrogen_bonds_accepted": 0, "angle_from_the_leaving_atom": 112}]}, {"point": "saddle 2", "what": "Between the two ends of its descents, H23 moves from O11 to N2.", "unstable_mode_per_cm": "874i", "that_mode_mostly_changes": ["O11–H23", "N2–H23"], "free_energy_at_25_C_kJ_per_mol": {"ωB97M-V": 29.1, "PBE0-D3(BJ)": 13.9, "r²SCAN-D4": 8.7, "LC-ωPBE-D3(BJ)": 14.0, "ωB97M-V in C-PCM": 49.4}, "energy_without_thermal_terms_by_ωB97M-V_kJ_per_mol": -52.5, "centre": "Si3", "centre's_charge": 1.76, "centre's_neighbours": [{"atoms": "Si3–N2", "group": "NH₂(B), which leaves", "length_ang": 1.924, "bond_order": 0.48, "charge": -0.89, "hydrogen_bonds_accepted": 0}, {"atoms": "Si3–N4", "group": "NH₃", "length_ang": 1.975, "bond_order": 0.45, "charge": -0.76, "hydrogen_bonds_accepted": 0, "angle_from_the_leaving_atom": 177}, {"atoms": "Si3–N5", "group": "NH₃", "length_ang": 1.857, "bond_order": 0.55, "charge": -0.79, "hydrogen_bonds_accepted": 0, "angle_from_the_leaving_atom": 91}, {"atoms": "Si3–N6", "group": "NH₂", "length_ang": 1.69, "bond_order": 0.93, "charge": -1.0, "hydrogen_bonds_accepted": 0, "angle_from_the_leaving_atom": 94}, {"atoms": "Si3–O9", "group": "O(P)", "length_ang": 1.665, "bond_order": 0.68, "charge": -1.0, "hydrogen_bonds_accepted": 0, "angle_from_the_leaving_atom": 91}], "other_changing_bonds": [{"atoms": "N2–H23", "length_ang": 1.22, "bond_order": 0.47}, {"atoms": "O11–H23", "length_ang": 1.304, "bond_order": 0.34}]}, {"point": "intermediate 2", "what": "an adduct", "molecules": "BSiH₁₂PN₄O₄ + 3 H₂O", "free_energy_at_25_C_kJ_per_mol": {"ωB97M-V": 25.1, "PBE0-D3(BJ)": 15.5, "r²SCAN-D4": 11.4, "LC-ωPBE-D3(BJ)": 12.6, "ωB97M-V in C-PCM": 51.1}, "energy_without_thermal_terms_by_ωB97M-V_kJ_per_mol": -66.3, "centre": "Si3", "centre's_charge": 1.77, "centre's_neighbours": [{"atoms": "Si3–N2", "group": "NH₂(B), which leaves", "length_ang": 2.06, "bond_order": 0.37, "charge": -0.82, "hydrogen_bonds_accepted": 0}, {"atoms": "Si3–N4", "group": "NH₃", "length_ang": 1.936, "bond_order": 0.48, "charge": -0.76, "hydrogen_bonds_accepted": 0, "angle_from_the_leaving_atom": 178}, {"atoms": "Si3–N5", "group": "NH₃", "length_ang": 1.84, "bond_order": 0.57, "charge": -0.8, "hydrogen_bonds_accepted": 0, "angle_from_the_leaving_atom": 89}, {"atoms": "Si3–N6", "group": "NH₂", "length_ang": 1.686, "bond_order": 0.93, "charge": -0.99, "hydrogen_bonds_accepted": 0, "angle_from_the_leaving_atom": 90}, {"atoms": "Si3–O9", "group": "O(P)", "length_ang": 1.642, "bond_order": 0.72, "charge": -1.0, "hydrogen_bonds_accepted": 0, "angle_from_the_leaving_atom": 89}]}, {"point": "saddle 3", "what": "Between the two ends of its descents, Si3–N2 breaks.", "unstable_mode_per_cm": "150i", "that_mode_mostly_changes": ["N2–Si3"], "free_energy_at_25_C_kJ_per_mol": {"ωB97M-V": 27.4, "PBE0-D3(BJ)": 20.6, "r²SCAN-D4": 15.0, "LC-ωPBE-D3(BJ)": 19.6, "ωB97M-V in C-PCM": 51.6}, "energy_without_thermal_terms_by_ωB97M-V_kJ_per_mol": -60.4, "centre": "Si3", "centre's_charge": 1.81, "centre's_neighbours": [{"atoms": "Si3–N2", "group": "NH₂(B), which leaves", "length_ang": 2.434, "bond_order": 0.18, "charge": -0.8, "hydrogen_bonds_accepted": 0}, {"atoms": "Si3–N4", "group": "NH₃", "length_ang": 1.883, "bond_order": 0.53, "charge": -0.77, "hydrogen_bonds_accepted": 0, "angle_from_the_leaving_atom": 178}, {"atoms": "Si3–N5", "group": "NH₃", "length_ang": 1.819, "bond_order": 0.59, "charge": -0.81, "hydrogen_bonds_accepted": 0, "angle_from_the_leaving_atom": 85}, {"atoms": "Si3–N6", "group": "NH₂", "length_ang": 1.671, "bond_order": 0.95, "charge": -1.0, "hydrogen_bonds_accepted": 0, "angle_from_the_leaving_atom": 85}, {"atoms": "Si3–O9", "group": "O(P)", "length_ang": 1.618, "bond_order": 0.78, "charge": -0.99, "hydrogen_bonds_accepted": 0, "angle_from_the_leaving_atom": 83}]}, {"point": "the products' complex", "molecules": "SiH₈PN₃O₄ + BH₄N + 3 H₂O", "free_energy_at_25_C_kJ_per_mol": {"ωB97M-V": -47.3, "PBE0-D3(BJ)": -56.1, "r²SCAN-D4": -56.7, "LC-ωPBE-D3(BJ)": -52.8, "ωB97M-V in C-PCM": -39.2}, "energy_without_thermal_terms_by_ωB97M-V_kJ_per_mol": -117.0, "centre": "Si3", "centre's_charge": 1.84, "centre's_neighbours": [{"atoms": "Si3–N2", "group": "NH₂(B), which leaves", "length_ang": 4.583, "bond_order": 0, "charge": -0.78, "hydrogen_bonds_accepted": 1}, {"atoms": "Si3–N4", "group": "NH₂", "length_ang": 1.702, "bond_order": 0.83, "charge": -1.03, "hydrogen_bonds_accepted": 1}, {"atoms": "Si3–N5", "group": "NH₃", "length_ang": 1.825, "bond_order": 0.57, "charge": -0.81, "hydrogen_bonds_accepted": 0}, {"atoms": "Si3–N6", "group": "NH₂", "length_ang": 1.676, "bond_order": 0.9, "charge": -1.04, "hydrogen_bonds_accepted": 0}, {"atoms": "Si3–O9", "group": "O(P)", "length_ang": 1.629, "bond_order": 0.73, "charge": -0.98, "hydrogen_bonds_accepted": 0}]}], "another_path": {"mechanism": "associative: the centre takes a new group, and the bond breaks afterwards", "points": ["the reactants' complex", "saddle 1", "intermediate 1", {"point": "saddle 4", "what": "Between the two ends of its descents, Si3–N2 breaks, H29 moves from O13 to O14, H30 moves from N6 to O13 and H31 moves from O14 to N2.", "unstable_mode_per_cm": "1038i", "that_mode_mostly_changes": ["N2–H31", "O14–H31"], "free_energy_at_25_C_kJ_per_mol": {"ωB97M-V": 42.8, "PBE0-D3(BJ)": 30.2, "r²SCAN-D4": 23.2, "LC-ωPBE-D3(BJ)": 33.0, "ωB97M-V in C-PCM": 57.6}, "energy_without_thermal_terms_by_ωB97M-V_kJ_per_mol": -37.6, "centre": "Si3", "centre's_charge": 1.73, "centre's_neighbours": [{"atoms": "Si3–N2", "group": "NH(B), which leaves", "length_ang": 1.92, "bond_order": 0.49, "charge": -0.91, "hydrogen_bonds_accepted": 1}, {"atoms": "Si3–N4", "group": "NH₃", "length_ang": 1.989, "bond_order": 0.43, "charge": -0.77, "hydrogen_bonds_accepted": 0, "angle_from_the_leaving_atom": 176}, {"atoms": "Si3–N5", "group": "NH₂", "length_ang": 1.716, "bond_order": 0.84, "charge": -1.02, "hydrogen_bonds_accepted": 0, "angle_from_the_leaving_atom": 94}, {"atoms": "Si3–N6", "group": "NH₂", "length_ang": 1.749, "bond_order": 0.76, "charge": -1.0, "hydrogen_bonds_accepted": 1, "angle_from_the_leaving_atom": 92}, {"atoms": "Si3–O11", "group": "O(P)", "length_ang": 1.685, "bond_order": 0.61, "charge": -0.98, "hydrogen_bonds_accepted": 0, "angle_from_the_leaving_atom": 90}], "other_changing_bonds": [{"atoms": "N2–H31", "length_ang": 1.342, "bond_order": 0.36}, {"atoms": "O14–H29", "length_ang": 1.02, "bond_order": 0.67}, {"atoms": "O14–H31", "length_ang": 1.199, "bond_order": 0.45}]}, "the products' complex"]}, "net_reaction": {"about": "That bond's reaction with the neutral reagent, between separate molecules in the continuum with no explicit water, each at 1 mol/L but for water, which is pure. The form of N[Si](N)(N)OP(=O)(O)O that is used has NH₃(Si) and O(P) in place of the named form's NH₂(Si) and OH(P), since none was found that is clearly lower by ωB97M-V. Against eight measured equilibria, ωB97M-V's net reactions are 28 kJ/mol (109%) too favourable for the four in which HF replaces a borate's OH, and 6 (47%) off on average for the rest.", "smiles": "BN[Si](N)(N)N + O=P(O)(O)O >> BN + N[Si](N)(N)OP(=O)(O)O", "free_energy_at_25_C_kJ_per_mol": {"ωB97M-V": -92.0, "PBE0-D3(BJ)": -94.7, "r²SCAN-D4": -97.8, "LC-ωPBE-D3(BJ)": -98.4, "CCSD(T)": -90.2, "ωB97M-V in C-PCM": -82.4}, "energy_without_thermal_terms_by_ωB97M-V_kJ_per_mol": -106.9}, "other_saddles_or_held_points": {"about": "These are the structures' own B3LYP-D4 energies, with no thermal terms, above the reactants' complex. None is on the paths above.", "list": [{"between": ["intermediate 1", "an adduct"], "is_a_saddle": true, "energy_kJ_per_mol": 2.6, "changing_bonds_ang": ["N–H 1.45", "O–H 1.14", "O–H 1.30", "O–H 1.11"]}, {"between": ["an adduct", "an adduct"], "is_a_saddle": true, "energy_kJ_per_mol": 4.1, "changing_bonds_ang": ["N–H 1.50", "O–H 1.16", "O–H 1.08", "O–H 1.27"]}, {"between": ["the reactants' complex", "an adduct"], "is_a_saddle": true, "energy_kJ_per_mol": 22.4, "changing_bonds_ang": ["Si–O 2.27"]}, {"between": ["intermediate 1", "a side reaction's product"], "is_a_saddle": true, "energy_kJ_per_mol": 24.7, "changing_bonds_ang": ["N–H 1.17", "O–H 1.40"]}, {"between": ["an adduct", "an adduct"], "is_a_saddle": true, "energy_kJ_per_mol": 41.4, "changing_bonds_ang": ["N–H 1.30", "O–H 1.23"]}, {"between": ["intermediate 1", "an adduct"], "is_a_saddle": true, "energy_kJ_per_mol": 55.2, "changing_bonds_ang": ["N–H 1.32", "O–H 1.22"]}]}, "starts_in_the_search": 8769, "series": ["Si(NH₂)₃ bound to N, in which what changes is the group that leaves", "Si(NH₂)₃–NHBH₂ with each etchant"], "structures_ang": {"the separate cluster": ["B -1.792 -0.699 -1.398", "N -0.487 -0.235 -1.204", "Si 0.379 0.171 0.274", "N 2.017 0.175 -0.251", "N -0.221 -0.926 1.448", "N 0.152 1.717 0.974", "H -2.210 -0.870 -2.523", "H -2.507 -0.931 -0.450", "H 0.040 -0.042 -2.057", "H 2.358 -0.573 -0.852", "H 2.746 0.465 0.398", "H -0.386 -1.901 1.210", "H 0.069 -0.834 2.419", "H 0.546 2.546 0.536", "H -0.705 1.938 1.475"], "the reactants' complex": ["B -4.471 -0.713 0.124", "N -3.875 0.549 -0.060", "Si -2.211 0.924 -0.338", "N -1.579 -0.492 -1.291", "N -2.119 2.397 -1.138", "N -1.101 0.938 0.974", "O 3.407 0.602 -1.296", "P 1.997 0.247 -0.921", "O 1.520 1.339 0.150", "O 1.957 -1.148 -0.119", "O 0.985 0.116 -2.026", "O 5.328 0.443 0.582", "O -0.460 -2.459 0.404", "O 3.677 -1.284 1.874", "H -5.649 -0.788 0.378", "H -3.797 -1.710 0.024", "H -4.487 1.359 0.054", "H -2.193 -0.778 -2.062", "H -1.396 -1.329 -0.691", "H -1.243 2.902 -1.252", "H -2.837 2.717 -1.784", "H -0.978 0.060 1.482", "H -1.227 1.691 1.654", "H -0.627 -0.257 -1.690", "H 0.569 1.216 0.450", "H 2.591 -1.203 0.664", "H 6.104 0.019 0.185", "H 4.667 0.527 -0.157", "H -0.677 -2.341 1.342", "H 0.413 -2.020 0.287", "H 3.347 -0.860 2.681", "H 4.367 -0.665 1.516"], "saddle 1": ["B -3.229 0.830 2.051", "N -2.438 0.199 1.077", "Si -0.828 0.503 0.527", "N -0.348 1.970 1.574", "N 0.318 -0.680 1.074", "N -0.461 1.203 -0.988", "O -0.471 -2.305 -3.136", "P -0.756 -2.380 -1.674", "O 0.616 -2.469 -0.848", "O -1.457 -3.821 -1.442", "O -1.594 -1.308 -1.022", "O 3.028 -1.539 -1.855", "O 2.399 1.129 -1.334", "O 2.453 2.145 1.195", "H -2.800 1.760 2.689", "H -4.353 0.430 2.247", "H -2.872 -0.574 0.571", "H -0.500 1.807 2.576", "H 0.677 2.165 1.456", "H 0.021 -1.203 1.901", "H 1.259 -0.318 1.252", "H -0.564 2.214 -1.082", "H -0.834 0.733 -1.810", "H -0.855 2.834 1.344", "H 0.569 -1.819 -0.049", "H -1.744 -3.967 -0.525", "H 2.170 -1.943 -1.591", "H 3.097 -1.697 -2.808", "H 2.669 0.198 -1.514", "H 1.413 1.101 -1.300", "H 2.857 3.025 1.166", "H 2.559 1.777 0.279"], "intermediate 1": ["B 2.163 1.059 -2.645", "N 1.647 1.153 -1.347", "Si 0.210 0.415 -0.661", "N -1.344 0.422 -1.416", "N 0.576 -1.326 -1.471", "N -0.238 2.080 0.268", "O -0.089 -2.130 2.415", "P -0.030 -0.633 2.276", "O 0.790 0.128 3.275", "O -1.504 -0.009 2.302", "O 0.507 -0.311 0.811", "O 1.798 2.458 2.337", "O -1.117 -3.182 0.156", "O -2.974 -1.133 0.392", "H 3.121 1.727 -2.960", "H 1.649 0.321 -3.453", "H 2.115 1.831 -0.743", "H -1.504 -0.136 -2.253", "H -1.875 1.289 -1.479", "H 1.534 -1.623 -1.269", "H 0.471 -1.362 -2.490", "H -0.391 2.870 -0.366", "H -1.087 1.981 0.834", "H -0.705 -2.915 1.023", "H 1.488 1.595 2.721", "H -0.042 -2.049 -1.065", "H 0.513 2.354 0.930", "H 2.699 2.285 2.027", "H -2.497 -1.990 0.296", "H -1.208 -4.145 0.185", "H -2.538 -0.569 -0.292", "H -2.139 -0.456 1.663"], "saddle 2": ["B 3.031 0.514 0.351", "N 1.757 -0.067 -0.003", "Si 0.482 -0.397 1.401", "N -0.893 -0.687 2.788", "N -0.685 -1.204 0.202", "N 1.574 -1.298 2.323", "O -1.936 1.455 0.033", "P -0.584 2.107 0.286", "O 0.102 1.223 1.482", "O -0.600 3.535 0.734", "O 0.393 1.837 -0.906", "O 0.163 -1.863 -2.404", "O -0.481 0.647 -3.211", "O -3.092 0.764 -2.272", "H 3.044 1.444 1.115", "H 4.048 0.085 -0.129", "H 1.853 -0.843 -0.663", "H -0.622 -0.215 3.659", "H -1.795 -0.277 2.522", "H -1.156 -2.034 0.579", "H -0.280 -1.490 -0.722", "H 2.505 -1.551 2.004", "H 1.162 0.843 -0.556", "H 1.342 -1.745 3.206", "H -0.025 -0.961 -2.780", "H -3.631 1.505 -2.586", "H 1.102 -2.024 -2.582", "H -1.425 -0.505 -0.014", "H -0.137 1.131 -2.420", "H -1.454 0.661 -3.059", "H -1.071 -1.667 3.034", "H -2.692 1.076 -1.414"], "intermediate 2": ["B 3.075 0.434 0.434", "N 1.828 -0.088 -0.109", "Si 0.456 -0.389 1.397", "N -0.873 -0.646 2.781", "N -0.670 -1.195 0.185", "N 1.612 -1.245 2.277", "O -1.957 1.322 0.049", "P -0.660 2.112 0.254", "O 0.160 1.225 1.395", "O -0.826 3.479 0.856", "O 0.249 2.051 -0.978", "O 0.163 -1.811 -2.418", "O -0.498 0.693 -3.172", "O -3.138 0.753 -2.269", "H 3.118 1.588 0.758", "H 4.011 -0.308 0.565", "H 1.947 -0.946 -0.654", "H -0.588 -0.172 3.647", "H -1.773 -0.226 2.521", "H -1.147 -2.026 0.554", "H -0.261 -1.475 -0.741", "H 2.504 -1.562 1.905", "H 1.318 0.639 -0.664", "H 1.411 -1.676 3.177", "H -0.029 -0.897 -2.770", "H -3.669 1.513 -2.550", "H 1.097 -1.972 -2.615", "H -1.403 -0.475 -0.023", "H -0.191 1.214 -2.381", "H -1.474 0.683 -3.050", "H -1.062 -1.623 3.036", "H -2.729 1.025 -1.399"], "saddle 3": ["B 3.154 0.436 0.338", "N 1.976 -0.069 -0.274", "Si 0.347 -0.406 1.504", "N -0.955 -0.637 2.844", "N -0.667 -1.190 0.213", "N 1.564 -1.255 2.273", "O -1.951 1.270 0.061", "P -0.683 2.106 0.269", "O 0.189 1.199 1.377", "O -0.892 3.432 0.943", "O 0.209 2.129 -0.967", "O 0.147 -1.792 -2.370", "O -0.466 0.713 -3.152", "O -3.120 0.736 -2.283", "H 3.212 1.605 0.622", "H 4.054 -0.321 0.601", "H 2.034 -0.965 -0.757", "H -0.676 -0.163 3.714", "H -1.854 -0.216 2.575", "H -1.149 -2.038 0.539", "H -0.211 -1.449 -0.701", "H 2.466 -1.493 1.874", "H 1.379 0.617 -0.761", "H 1.404 -1.714 3.169", "H -0.023 -0.879 -2.734", "H -3.653 1.497 -2.556", "H 1.057 -2.007 -2.621", "H -1.398 -0.470 -0.020", "H -0.179 1.250 -2.364", "H -1.444 0.695 -3.047", "H -1.150 -1.614 3.098", "H -2.722 0.996 -1.406"], "the products' complex": ["B 2.057 1.790 -2.564", "N 2.241 2.548 -1.413", "Si -0.287 -1.187 -0.597", "N -1.281 -0.173 -1.534", "N -1.443 -1.942 0.596", "N 0.575 -2.306 -1.499", "O 2.253 1.342 1.334", "P 1.044 0.523 1.649", "O 0.781 -0.430 0.373", "O 1.042 -0.324 2.885", "O -0.270 1.441 1.711", "O -0.786 2.539 -0.616", "O -2.723 0.132 2.030", "O 0.143 -2.853 2.732", "H 1.851 0.604 -2.468", "H 2.092 2.327 -3.648", "H 2.270 2.148 -0.468", "H -2.293 -0.199 -1.406", "H -1.055 -0.048 -2.521", "H -2.033 -1.223 1.085", "H -0.913 -2.435 1.358", "H -3.388 0.636 1.538", "H 0.173 -2.790 -2.297", "H 1.431 -2.742 -1.163", "H 0.087 2.752 -0.995", "H 0.536 -1.945 2.834", "H -1.004 1.661 -1.013", "H -2.082 -2.623 0.168", "H -1.915 0.691 2.010", "H 2.456 3.542 -1.442", "H -0.440 1.970 0.867", "H 0.883 -3.424 2.477"], "saddle 4": ["B 0.403 1.833 -2.244", "N -0.634 1.021 -1.683", "Si -0.750 0.722 0.211", "N -0.790 0.320 2.158", "N -0.723 2.397 0.585", "N -2.178 -0.268 0.015", "O 2.815 -0.875 1.301", "P 1.686 -1.285 0.400", "O 0.897 -2.511 0.749", "O 2.275 -1.567 -1.096", "O 0.748 -0.048 0.169", "O 1.941 0.999 3.093", "O -1.292 -2.790 -0.852", "O -0.073 -1.284 -2.593", "H 1.527 1.738 -1.818", "H 0.164 2.577 -3.166", "H -1.545 1.242 -2.094", "H -1.571 0.756 2.658", "H -0.858 -0.687 2.336", "H -0.885 2.762 1.519", "H -0.850 3.113 -0.122", "H -2.768 -0.082 -0.796", "H -2.782 -0.406 0.824", "H 0.087 0.632 2.612", "H -0.496 -2.864 -0.266", "H 2.947 -0.921 -1.372", "H 2.323 0.318 2.484", "H 2.186 0.706 3.982", "H -0.593 -1.955 -2.027", "H -1.730 -1.975 -0.483", "H -0.343 -0.193 -2.175", "H 0.862 -1.422 -2.308"]}, "run_times": ["search by a learned potential (OrbMol-v2) plus a model of solvation (32 atoms): 698 s on 32 vCPUs (Intel Xeon).", "convergence of saddles, with the descents to their ends, by B3LYP-D4 in C-PCM water, in PySCF, 15 runs (32 atoms): 136 to 1,667 s each on 16 vCPUs (AMD EPYC, Intel Xeon).", "relaxation of the lowest candidates by B3LYP-D4 in C-PCM water, in PySCF, 6 runs (32 atoms): 91 to 894 s each on 16 vCPUs (AMD EPYC).", "vibrations by B3LYP-D4 in C-PCM water, in PySCF, 8 runs (32 atoms): 690 to 1,051 s each on 32 vCPUs (AMD EPYC, Intel Xeon).", "search by a learned potential (OrbMol-v2) plus a model of solvation, 3 runs (15 to 17 atoms): 112 to 428 s each on 16 vCPUs (AMD EPYC, Intel Xeon).", "relaxation of the lowest candidates by B3LYP-D4 in C-PCM water, in PySCF, 4 runs (6 to 17 atoms): 31 to 276 s each on 4 vCPUs (AMD EPYC).", "vibrations by B3LYP-D4 in C-PCM water, in PySCF, 3 runs (6 to 15 atoms): 16 to 346 s each on 4 vCPUs (AMD EPYC).", "vibrations by B3LYP-D4 in C-PCM water, in PySCF, 2 runs (17 atoms): 212 to 262 s each on 16 vCPUs (AMD EPYC).", "search by a learned potential (OrbMol-v2) plus a model of solvation, 2 runs (6 to 8 atoms): 15 to 161 s each on 4 vCPUs (AMD EPYC, Intel Xeon).", "relaxation of the lowest candidates by B3LYP-D4 in C-PCM water, in PySCF (17 atoms): 192 s on 8 vCPUs (Intel Xeon).", "def2-TZVPD single points in PySCF, in four functionals in SMD water, and in ωB97M-V also in C-PCM and a vacuum, 8 runs (32 atoms): 712 to 979 s each on 8 vCPUs (AMD EPYC, Intel Xeon).", "def2-TZVPD single points in PySCF, in four functionals in SMD water, and in ωB97M-V also in C-PCM and a vacuum, 5 runs (6 to 17 atoms): 36 to 296 s each on 4 vCPUs (AMD EPYC)."]}